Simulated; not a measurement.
{"formula": "LaMgSi", "space_group": "C2/m", "property": "Bader charges", "method": {"name": "r²SCAN, with Bader's analysis of the density", "program": "our DFT code", "known_error": "In our tests on over 100 crystals, our DFT code's and VASP's mean charges of an element differed by 0.01 e in the median, and by about 0.3 e at most, in perchlorates, where our DFT code's match a calculation with all the electrons."}, "notes": ["A Bader charge is not an oxidation state: in a salt it's usually smaller, and in an alloy it also counts how the atoms share the space.", "Our own script averages the atoms' charges, and gives any maximum of the density on a bond between two like atoms of a non-metal or metalloid to those atoms.", "Electrons between the atoms, as in an electride, count as an atom's unless the density has a maximum there."], "caution": "The crystal's structure or ground state is in some doubt; see the notes after the results.", "values": {"mean_charges_e": {"La": 1.23, "Mg": 0.95, "Si": -2.18}, "mean_basin_volumes_Å3": {"La": 25.8, "Mg": 13.3, "Si": 35.2}}, "structure": {"cell": {"a": 11.237, "b": 4.394, "c": 7.509, "beta": 126.64}, "sites": [["La", "4i", 0.071, 0, 0.3246], ["Mg", "4i", 0.3136, 0, 0.9171], ["Si", "4i", 0.3571, 0, 0.3245]], "relaxed_in": "r²SCAN", "starting_structure": "a calculated one from the Alexandria database"}, "ground_state": {"method": "r²SCAN", "program": "our DFT code", "energy_above_hull_meV_per_atom": 66, "magnetic_order": "none"}, "notes_on_the_results": {"notes": ["The remaining notes are on the crystal's structure and ground state.", "Another structure of this formula, one from Alexandria in space group I4/mmm, lies 42 meV per atom below the crystal."]}, "run_times": {"this_property": ["Our DFT code, r²SCAN single point with Bader charges (6 atoms, 672 k-points): 14 s on 4 vCPUs (AMD EPYC)."]}}